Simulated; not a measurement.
{"formula": "La2Ni4ZnSb3", "space_group": "P-4m2", "property": "Bader charges", "method": {"name": "r²SCAN, with Bader's analysis of the density", "program": "our DFT code", "known_error": "In our tests on over 100 crystals, our DFT code's and VASP's mean charges of an element differed by 0.01 e in the median, and by about 0.3 e at most, in perchlorates, where our DFT code's match a calculation with all the electrons."}, "notes": ["Sites are numbered by element in the order of the structure's list, and are given only where an element's atoms differ by 0.05 e or more.", "A Bader charge is not an oxidation state: in a salt it's usually smaller, and in an alloy it also counts how the atoms share the space.", "Our own script averages the atoms' charges, and gives any maximum of the density on a bond between two like atoms of a non-metal or metalloid to those atoms.", "Electrons between the atoms, as in an electride, count as an atom's unless the density has a maximum there.", "The values leave out spin–orbit coupling."], "structure": {"cell": {"a": 4.38, "c": 10.076}, "sites": [["La", "2g", 0, 0.5, 0.2453], ["Ni", "1a", 0, 0, 0], ["Ni", "1b", 0.5, 0.5, 0], ["Ni", "2g", 0, 0.5, 0.6203], ["Zn", "1c", 0.5, 0.5, 0.5], ["Sb", "1d", 0, 0, 0.5], ["Sb", "2g", 0, 0.5, 0.87]], "relaxed_in": "r²SCAN", "starting_structure": "a calculated one from the Alexandria database"}, "values": {"mean_charges_e": {"La": 1.53, "Ni": -0.43, "Zn": 0.01, "Sb": -0.45}, "charges_of_unlike_sites_e": {"Ni1": -0.33, "Ni2": -0.32, "Ni3": -0.53, "Sb1": -0.36, "Sb2": -0.49}, "mean_basin_volumes_Å3": {"La": 21.7, "Ni": 15.4, "Zn": 15.9, "Sb": 24.1}}, "ground_state": {"method": "r²SCAN", "program": "our DFT code", "energy_above_hull_meV_per_atom": 18, "magnetic_order": "none"}, "run_times": {"this_property": ["Our DFT code, r²SCAN single point with Bader charges (10 atoms, 486 k-points): 61 s on 4 vCPUs (AMD EPYC)."]}}